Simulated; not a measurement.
{"formula": "Mn2(HPO3)F2", "space_group": "Pnma", "property": "magnetic ground state among collinear orders", "method": {"name": "r²SCAN+U (U = 1.7 eV on Mn)", "program": "dft", "known_error": "On oxides and halides with a U in our tests, it told rightly whether a magnet has a net moment or is an antiferromagnet in 158 of 184, missed measured ordered moments by 0.3 μB on average, and gave an order to 10 of 11 that really have none. Its competing phases and elements may have used one too. Put on one zero, their energies agreed within 0.13 meV per atom in nine of ten, but about one magnetic run in fifty ended in another state."}, "notes": ["The moments are spins alone, and a site's is that within a sphere whose radius is about 0.4 of its atom's shortest bond.", "A label such as O2 counts that element's sites, in the structure's order.", "In our tests on oxides of divalent Mn or Ni, the gap in r²SCAN with a U was mostly too narrow, by up to 1.8 eV."], "caution": "Some of these results are doubtful; see the notes after them.", "structure": {"cell": {"a": 7.586, "b": 10.234, "c": 5.53}, "sites": [["Mn", "8d", 0.0978, 0.0616, 0.2508], ["H", "4c", 0.2632, 0.25, 0.6865], ["P", "4c", 0.3356, 0.25, 0.9179], ["O", "4c", 0.1819, 0.25, 0.1012], ["O", "8d", 0.0518, 0.6265, 0.4419], ["F", "8d", 0.1547, 0.5453, 0.9277]], "relaxed_in": "r²SCAN+U (U = 1.7 eV on Mn)", "starting_structure": "a measured one from the Crystallography Open Database"}, "values": {"magnetic_order": "antiferromagnetic", "kind_of_order_is_decided_in_this_method": true, "net_moment_μB_per_formula_unit": 0.0, "site_moments_μB": {"Mn": [4.26, -4.26], "O2": [0.03, -0.03]}, "list_of_orders": [{"order": "the ground state's order (spins opposed in none of the Mn–Mn pairs at 3.38 Å, all at 3.79 Å and all at 3.86 Å)", "energy_meV_per_magnetic_atom": -10.2}, {"order": "spins opposed in none of the Mn–Mn pairs at 3.38 Å, all at 3.79 Å and none at 3.86 Å", "energy_meV_per_magnetic_atom": -7.9}, {"order": "spins opposed in 1/4 of the Mn–Mn pairs at 3.38 Å, 3/4 at 3.79 Å and 3/4 at 3.86 Å", "energy_meV_per_magnetic_atom": -7.8}, {"order": "spins opposed in all of the Mn–Mn pairs at 3.38 Å, none at 3.79 Å and all at 3.86 Å", "energy_meV_per_magnetic_atom": -7.5}, {"order": "parallel spins", "energy_meV_per_magnetic_atom": 0}]}, "ground_state": {"method": "r²SCAN+U", "program": "dft", "energy_above_hull_meV_per_atom": 0}, "notes_on_the_results": {"notes": ["By their coarse meshes of k-points, the list's energies can be several meV off.", "Spins are parallel out to 3.38 Å, and opposed in all of the Mn–Mn pairs at 3.79 Å and in all at 3.82 Å.", "This is the lowest state found from 34 collinear starts. The list's distances and energies, per Mn, are from rougher runs with fewer k-points, on the structure relaxed from parallel spins. With the full k-points, and relaxed only where that promised a gain, this state lies 10.2 meV per Mn below parallel spins. Relaxing this order promised next to no gain, so its structure is the one to which the parallel start relaxed. The list leaves out further states, from −7.5 up."]}}